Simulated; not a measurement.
{"formula": "Cu7Si", "space_group": "Fm-3m", "property": "surface energy and work function", "of": {"face": "(1 0 0)", "terminations": ["4 Cu, with Cu3Si at 1.79 Å beneath it as cut", "Cu3Si, with 4 Cu at 1.79 Å beneath it as cut"]}, "method": {"name": "r²SCAN on a slab", "program": "dft", "known_error": "In our r²SCAN tests, work functions were 0.2 eV too low on average and up to 0.7 (37 faces of 16 crystals), and five elements' mean surface energies within 21% of measurement; compounds' are untested."}, "notes": ["The surface stress is rough: in our test on one face of a metal, it went from 0.8 to 1.9 N/m with the mesh and the thickness.", "The cut breaks 46.7 Cu–Cu (2.53 Å) and 15.6 Cu–Si (2.53 Å) bonds per nm², for the two new faces together.", "The slab's two sides differ, so its energy and stress are their means, and any pair of numbers is in the order of the terminations.", "The slab is bare and stoichiometric. A learned potential (PET-OMat) chose its cut and starting positions, from which r²SCAN relaxed it, with its middle held. A reconstruction may have been missed, and no other thickness was tried."], "structure": {"cell": {"a": 7.167}, "sites": [["Cu", "4a", 0, 0, 0], ["Cu", "24d", 0, 0.25, 0.25], ["Si", "4b", 0.5, 0.5, 0.5]], "relaxed_in": "r²SCAN", "starting_structure": "a calculated one from the Alexandria database", "slab": {"atoms": 24, "thickness_A": 10.8, "surface_cell": {"a": 5.07, "b": 5.07, "gamma": 90.0}}}, "values": {"mean_surface_energy_J_per_m2": 1.67, "work_function_eV": [4.55, 4.54], "mean_tensile_surface_stress_averaged_over_directions_N_per_m": 1.7, "outer_atoms_move_out_from_slab_middle_A": [{"Cu": -0.08}, {"Si": -0.08, "Cu": -0.01}]}, "ground_state": {"method": "r²SCAN", "program": "dft", "energy_above_hull_meV_per_atom": 12, "magnetic_order": "none"}, "run_times": {"this_property": ["The learned potential PET-OMat, first guess at the structure, which DFT may not use (8 atoms): 11 s on 4 vCPUs (Intel Xeon).", "The learned potential PET-OMat, screening and relaxations of candidate slabs, 3 runs (at most 112 atoms): from 32 s (1 face) to 67 s (7 faces) on 16 vCPUs (AMD EPYC), summing to 2.2 min.", "r²SCAN relaxation in a fixed cell, 2 runs (24 atoms, 64 k-points, cell with vacuum, 4 steps): 59 to 86 s each on 4 vCPUs (Intel Xeon).", "r²SCAN relaxation in a fixed cell, 3 runs (40 atoms, 48 k-points, cell with vacuum, 4 steps): 53 to 75 s each on 16 vCPUs, summing to 3.3 min.", "r²SCAN single point, 5 runs: from 47 s (8 atoms, 2,299 k-points) to 3.6 min (8 atoms, 2,288 k-points) on 4 vCPUs (Intel Xeon), summing to 8.1 min.", "r²SCAN single point, 3 runs (40 atoms, 88 k-points, cell with vacuum): 67 to 84 s each on 16 vCPUs (AMD EPYC), summing to 3.6 min.", "Together these used 3.2 vCPU-hours.", "These runs were for 5 cuts of its faces together."]}}